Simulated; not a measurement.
{"formula": "EuPdGa3", "space_group": "Cmcm", "property": "altermagnetism and spin splitting", "method": {"name": "r²SCAN", "program": "dft", "known_error": "Its classing of a given order agreed with a second analysis for all 137 antiferromagnets in our tests, so it is as sure as the calculated order and structure."}, "notes": ["The remaining notes are on the crystal's structure and ground state.", "r²SCAN puts Eu's filled 4f levels too high, which narrows the gap of a compound of divalent Eu or closes it, and its volume can be 5% too small.", "r²SCAN can choose the wrong magnetic order in a metal."], "caution": "The crystal's structure or ground state is in some doubt; see the notes after the results.", "values": {"is_altermagnet": false, "largest_spin_moment_within_a_sphere_μB": 6.76}, "structure": {"cell": {"a": 6.381, "b": 10.347, "c": 5.882}, "sites": [["Eu", "4c", 0, 0.2331, 0.25], ["Pd", "4c", 0, 0.9026, 0.25], ["Ga", "4c", 0, 0.663, 0.25], ["Ga", "8e", 0.2833, 0, 0]], "relaxed_in": "r²SCAN", "starting_structure": "a calculated one from the Materials Project"}, "ground_state": {"method": "r²SCAN", "program": "dft", "energy_above_hull_meV_per_atom": 0, "magnetic_order": "antiferromagnetic"}, "notes_on_the_results": {"notes": ["In the calculated order, spins are opposed in all of the Eu–Eu pairs at 4.35 Å and in all at 5.65 Å. The real crystal's pattern can be another.", "It isn't an altermagnet, since an inversion takes one spin's atoms to the other's, which makes the two spins' bands the same at every k-point. None of the orders that were searched is one.", "The remaining notes are on the crystal's structure and ground state.", "Learned potentials relaxed some other structures of this formula and put them higher, and DFT didn't calculate them, so one may still be lower."]}}